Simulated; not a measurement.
{"material": "amorphous Si₉₂B₈ oxynitride with 91% N", "nominal_atomic_percent": {"B": 3.41, "N": 52.23, "O": 5.17, "Si": 39.2}, "how_its_cells_were_made": "The learned potential PET-MAD-S 1.6 cooled 6 melts of about 102 atoms (starting temperature 4100 to 4300 K) at 110 to 120 K/ps, with its pressure corrected to DFT's, to 45% of their starting temperature, and then to 300 K in a few ps. VASP, in r²SCAN+rVV10 without spin, then relaxed each glass's atoms and volume at 0 K. Springs kept the hot anions from pairing. So fast a quench leaves more disorder than a real glass has, and the composition may really crystallise or unmix.", "cell": "Number 1 of 6. One cell's values scatter about the glass's.", "atoms_in_the_cell": {"B": 3, "N": 53, "O": 5, "Si": 40}, "structure": {"method": "A learned potential's quench, last relaxed in r²SCAN+rVV10 by our DFT code.", "cubic_cell_side_angstrom": 10.464, "positions_angstrom": {"B": [[7.12, 7.32, 9.81], [9.58, 5.05, 7.33], [5.26, 5.12, 2.52]], "N": [[7.49, 7.2, 2.62], [1.38, 10.0, 2.78], [9.61, 10.05, 8.76], [8.48, 4.57, 3.53], [6.94, 0.21, 8.05], [1.78, 7.23, 2.76], [3.68, 2.79, 1.32], [5.9, 0.33, 5.32], [1.99, 4.1, 3.05], [2.7, 6.39, 5.08], [1.29, 8.46, 6.81], [2.59, 8.61, 8.82], [0.62, 0.05, 5.29], [5.43, 1.2, 1.79], [9.21, 6.43, 7.34], [1.97, 0.64, 8.04], [9.12, 4.05, 6.39], [0.12, 7.46, 9.44], [2.9, 0.27, 0.59], [10.41, 2.7, 4.46], [7.68, 0.95, 0.29], [2.46, 1.72, 4.28], [7.22, 9.62, 2.47], [4.89, 8.05, 2.02], [6.8, 2.44, 6.22], [5.49, 8.21, 4.62], [4.99, 2.65, 4.13], [7.82, 8.69, 10.29], [5.72, 5.63, 3.79], [7.4, 6.5, 5.33], [10.24, 4.76, 8.63], [4.81, 6.35, 6.76], [0.82, 2.0, 1.83], [1.46, 4.31, 0.28], [9.16, 1.33, 6.76], [7.54, 1.92, 3.19], [4.35, 9.14, 7.07], [0.77, 9.98, 0.04], [8.87, 9.0, 6.32], [6.14, 4.02, 2.0], [10.31, 2.04, 9.76], [9.81, 8.49, 1.47], [5.61, 7.47, 9.54], [7.92, 6.22, 9.79], [0.48, 5.35, 4.81], [3.05, 4.04, 5.8], [4.19, 1.75, 6.8], [0.04, 8.08, 4.3], [5.25, 9.99, 10.32], [8.91, 3.33, 0.98], [3.94, 5.48, 1.92], [2.17, 5.89, 8.01], [3.07, 7.88, 0.54]], "O": [[7.94, 2.84, 8.69], [6.81, 7.95, 7.37], [4.32, 1.78, 9.36], [2.29, 3.26, 8.39], [3.24, 9.72, 4.86]], "Si": [[3.72, 2.53, 5.28], [5.0, 2.72, 2.37], [5.26, 7.72, 7.84], [1.31, 2.59, 3.35], [9.82, 8.88, 10.14], [1.46, 4.55, 8.96], [8.16, 8.42, 1.65], [5.64, 6.6, 5.22], [6.85, 10.2, 9.78], [1.43, 0.49, 1.38], [8.55, 10.29, 7.44], [8.58, 2.27, 10.09], [4.79, 9.49, 5.42], [4.35, 1.11, 0.44], [6.44, 1.85, 4.6], [2.4, 9.24, 10.35], [2.62, 9.51, 7.43], [7.8, 3.5, 2.35], [1.21, 6.86, 4.37], [8.11, 7.43, 6.54], [2.13, 4.79, 4.59], [3.23, 5.67, 6.6], [8.21, 2.78, 7.08], [7.46, 5.93, 3.74], [0.57, 8.48, 2.68], [4.79, 8.38, 0.31], [0.02, 8.96, 5.76], [0.49, 0.61, 9.07], [9.65, 4.26, 4.76], [6.18, 8.34, 3.05], [3.36, 7.13, 2.03], [5.87, 1.1, 6.89], [9.4, 6.25, 9.08], [2.8, 4.2, 1.48], [7.04, 0.76, 1.95], [3.18, 1.91, 8.2], [0.2, 3.11, 0.63], [2.02, 0.09, 4.26], [1.43, 7.47, 8.28], [10.23, 1.43, 5.51]]}}, "density": {"method": "The volume that VASP's r²SCAN+rVV10 gave after the learned potential's quench.", "known_error": "It was 4% from the measured density (root mean square) in 45 oxide glasses and dense films.", "g_per_cm3": 2.87}, "thermal_conductivity": {"method": "Calculated by the harmonic theory of Allen and Feldman, in r²SCAN+rVV10 without spin, by our plane-wave PAW DFT code. That relaxed the cell's atoms again at its volume, to 0.003 eV/Å, and found its force constants by perturbation theory, at 500 eV and Γ. They were interpolated to 4×4×4 wavevectors, with the long-ranged forces of the Born charges. A mode's diffusivity sums its couplings to the others by the heat flux, and we gave that sum's delta function a Gaussian's standard deviation of 1.9 meV, which is four spacings of the lower half of the modes. The modes have Bose–Einstein statistics, and the structure is frozen at every temperature. Anharmonicity, the long free paths of sound waves, any electrons' heat and a film's interfaces are left out.", "known_error": "It usually reads low, and it failed its check on films. For about 55 bulk oxide glasses at room temperature, it gave a median 0.8 of the measured value, and 0.65 to 1.1 for eight in ten. About a quarter of those were measured as diffusivities, which we multiplied by our own heat capacities. For 19 oxide and nitride films the median was 0.8 too, but that range was 0.5 to 1.6, and it predicted the changes between one laboratory's films no better than assuming none. In–Zn and In–Ga–Zn oxides read 0.45 to 0.75, and no oxide of Hf or Zr could be checked. Other temperatures are nearly unchecked, and the cold values can be much lower still, as Si₃N₄'s was at 100 K.", "cautions": ["Some of these results are doubtful; see the notes after them."], "at_300_k_w_per_m_k": 1.35, "along_x_y_and_z_at_300_k_w_per_m_k": [1.38, 1.29, 1.4], "by_temperature_w_per_m_k": {"100 K": 0.47, "150 K": 0.779, "200 K": 1.02, "250 K": 1.21, "300 K": 1.35, "400 K": 1.55, "500 K": 1.67, "600 K": 1.74}, "notes_on_the_results": {"cautions": ["In this cell, halving or doubling the Gaussian changes the value at 100 K by 20%."]}}, "dielectric_response": {"method": "Perturbation theory in r²SCAN+rVV10 by our DFT code, on a shifted 2×2×2 mesh, with the ions' part from the harmonic modes at Γ. One soft mode can dominate that part in a cell.", "known_error": "These weren't themselves checked against measurements. In 356 oxide cells both constants were a median 2% above those of a method in VASP, whose static constant erred by about 25% against measured oxides. That one was 1.6 to 1.8 times too high for five of nine films with much La or Zr, and only 0.4 to 0.6 of the four highest measured constants, those of Nb₂O₅, SrTa₂O₆, LaLuO₃ and a bismuth borate.", "electronic_dielectric_constant": 3.84, "static_dielectric_constant": 7.45, "mean_born_charges_e": {"B": 2.11, "N": -2.38, "O": -2.1, "Si": 3.25}}, "run_times": ["r²SCAN+rVV10 relaxation, perturbation theory with a field and Allen–Feldman sums in our DFT code (101 atoms): 326 s on 16 vCPUs (AMD EPYC)."]}